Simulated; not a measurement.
{"property": "adsorption energy", "adsorbate": "CF4", "adsorbate_name": "carbon tetrafluoride", "adsorbate_formula": "CF4", "surface": "bare NiSi(010), in the setting Pnma, whose b is the shortest axis", "series": ["Adsorption of the fluoromethanes on bare NiSi(010), in the setting Pnma, whose b is the shortest axis, changing the number of F", "Adsorption of the fluorocarbons on bare NiSi(010), in the setting Pnma, whose b is the shortest axis, changing the carbon frame", "Adsorption of CFx on bare NiSi(010), in the setting Pnma, whose b is the shortest axis, changing the number of F", "Adsorption of compounds of C on bare NiSi(010), in the setting Pnma, whose b is the shortest axis, changing the ligands", "Adsorption of the compounds MF4 on bare NiSi(010), in the setting Pnma, whose b is the shortest axis, changing the central atom M", "Adsorption of CF4 on bare silicides and aluminides, changing the compound"], "definition": "The energy of the slab with one adsorbate, less those of the relaxed clean slab and the free adsorbate, so that a negative one means binding. It has no zero-point, thermal or spin–orbit term.", "method": "Plane-wave PAW DFT, with a dipole correction and Gaussian smearing of 0.2 eV, extrapolated to none. r²SCAN+rVV10 relaxed the slabs at a cutoff of 570 eV with a shifted 2×2 mesh, and their energies are single points with a shifted 3×3 mesh. rev-vdW-DF2 and vdW-DF2 each relaxed the lowest structure and its references again, with no search of its own (so a looser form may be lower in it) and with the slab scaled to its own lattice, at 510 eV (570 for vdW-DF2). The free adsorbate is in a box, at Γ with 0.01 eV of smearing. The DFT code's cutoffs are the middle of a smooth edge, and its single points have its search for lower electronic states. The slab's runs have no spin.", "slab": "The slab was cut from the bulk crystal, with 5 atomic layers. The lowest 2 are held at the bulk's places. Its cell has 40 Ni and 40 Si, and one adsorbate on one side, which is 0.89 per nm².", "search": "The learned potential PET-MAD with D3 and another learned potential proposed poses from 208 starts and 48 further moves. DFT took a few steps in 10 trials, and went on to relax 4. The search was for the whole molecule, and didn't look for its reactions, whose products may lie much lower. Starts were put in contact, so a barrier may lie between the gas and a structure here.", "known_errors": "This sort of face wasn't checked against measurements. On others r²SCAN+rVV10 mostly bound small adsorbates too strongly, with mean errors of 23% for atoms, radicals and CO on bare metals, 31% for other molecules there and 41% on bare conducting compounds. Against the RPA on its own structures, on Cu, Ru, Mo and TiN, r²SCAN+rVV10 bound molecules more strongly by 0.42 eV on average (44%, in 38 cases), and atoms and radicals by 0.45 eV (12%, in 17). rev-vdW-DF2 did so by 21% and 13%. In 70 random cases, two searches that were at least as thorough as this one differed by over 0.05 eV in five (by up to 1.2 eV, or about 50%), and in a sixth only one of them found a minimum with the molecule whole. So a lower structure is missed in a few per cent or more. In 25 cases, 1.3 to 2 times the area moved the energy by 0.02 eV on average (1%), and 0.19 at most. On ten metallic faces two more held layers moved CO's and O's energies by 0.06 eV on average (2%), and by 0.13 at most.", "notes": ["This five-layer slab takes a (1×2) distortion of up to 0.5 Å, which is calculated and not a measured one, and an adsorbate can change it.", "The energies here count from a higher, metastable form."], "adsorption_energy_eV": {"r²SCAN+rVV10": -0.21, "rev-vdW-DF2": -0.14, "vdW-DF2": -0.16}, "agreement": "The 3 functionals agree on the sign. They span 0.07 eV, or 33% of r²SCAN+rVV10's value.", "in_r²SCAN+rVV10": {"geometry": {"about": "A bond here is a distance within 0.4 Å of the sum of two covalent radii, or 0.3 Å with H.", "binding": "No atom of it is within bonding distance of the surface, and it has no ordinary hydrogen bond.", "pair_that_comes_nearest_to_a_bond_ang": {"adsorbate F to surface Ni": 3.05}, "height_of_its_lowest_F_over_the_outermost_Ni_and_Si_ang": 2.93, "its_most_changed_bonds_free_and_adsorbed_ang": {"C–F": [[1.324, 1.321], [1.324, 1.327], [1.324, 1.325], [1.324, 1.324]]}, "largest_move_in_the_slab_but_for_H_ang": {"Si": 0.02}, "shortest_distance_to_its_periodic_images_ang": 8.03}, "parts_of_the_energy_eV": {"straining_the_slab": 0.0, "straining_the_adsorbate": 0.0, "joining_the_two_in_those_shapes": -0.21}, "rVV10's_term_within_the_whole_eV": -0.16, "bader_charges_e": {"net_on_the_adsorbate's_atoms": -0.04}, "dipole_of_the_free_adsorbate_debye": 0.0, "work_function_clean_and_covered_eV": [4.81, 4.69], "d_band_centre_of_the_clean_site_from_the_fermi_level_eV": {"Ni": -1.97}, "vibrations": {"about": "Harmonic and unscaled. The slab is fixed. Modes against the surface are rough, and those under 100 cm⁻¹ aren't listed.", "free_per_cm": [1242, 1238, 1238, 901, 623, 623, 623, 429, 429], "adsorbed_per_cm": [1246, 1221, 1211, 899, 621, 620, 620, 429, 428], "change_of_zero_point_energy_on_adsorption_eV": 0.01}, "structure": {"about": "In Å, from the slab's nearest atom, with z along the outward normal.", "cell_ang": [[10.179, 0.0, 0.0], [0.0, 11.095, 0.0], [0.0, 0.0, 24.0]], "adsorbate": ["C -0.72 1.86 3.45", "F 0.34 2.59 3.13", "F -0.79 1.75 4.77", "F -1.81 2.45 2.99", "F -0.60 0.65 2.91"], "nearest_atoms_of_the_slab": ["Ni 0.00 0.00 0.00", "Si -3.39 1.42 0.00", "Si -0.84 4.16 0.00", "Si 1.71 1.42 0.00", "Ni -2.51 -0.75 -0.09", "Si -0.70 -2.23 -0.01", "Ni -2.55 5.57 -0.01", "Si -1.49 0.85 -1.45", "Ni -2.44 3.08 -1.38", "Ni 0.11 2.50 -1.38"]}}, "as_the_other_functionals_relaxed_it": {"rev-vdW-DF2": {"lattice_longer_by_percent": 0.9, "distance_from_its_F_to_Ni_ang": 3.45, "clean_slab's_largest_move_from_r²SCAN+rVV10's_scaled_one_ang": 0.5}, "vdW-DF2": {"lattice_longer_by_percent": 4.0, "distance_from_its_F_to_Ni_ang": 3.48, "clean_slab's_largest_move_from_r²SCAN+rVV10's_scaled_one_ang": 0.5}}, "orbital_levels_from_the_vacuum_eV": {"about": "An empty level within 1.2 eV of the vacuum is left out.", "r²SCAN+rVV10": {"free_adsorbate": {"highest_filled": -10.92}}}, "runs_below": "They are those on the slab with its adsorbate, and any that ran out of memory. The references' had like inputs, and are left out with their warnings. The first steps were stopped after six on purpose, which the DFT code can call a failure.", "run_times": ["relaxations with a learned potential, and not DFT (85 atoms): 8 s on one shared H100.", "search for poses with the learned potential PET-MAD-S 1.6.0 and D3 (85 atoms): 1,007 s on 16 vCPUs (AMD EPYC).", "r²SCAN+rVV10 first steps from several poses in the DFT code, 3 runs (85 atoms): 246 to 2,080 s each on 8 vCPUs (AMD EPYC, Intel Xeon).", "r²SCAN+rVV10 relaxation, 4 runs (85 atoms): 59 to 160 s each on 8 vCPUs (AMD EPYC, Intel Xeon).", "r²SCAN+rVV10 forces at displaced structures, for vibrations, in the DFT code (85 atoms): 2,408 s on 8 vCPUs (AMD EPYC).", "r²SCAN+rVV10 single point, 4 runs (85 atoms): 242 to 891 s each on 8 vCPUs (AMD EPYC, Intel Xeon).", "rev-vdW-DF2 relaxation (85 atoms): 549 s on 8 vCPUs (Intel Xeon).", "rev-vdW-DF2 single point (85 atoms): 77 s on 8 vCPUs (AMD EPYC).", "vdW-DF2 relaxation (85 atoms): 512 s on 8 vCPUs (AMD EPYC).", "vdW-DF2 single point (85 atoms): 95 s on 8 vCPUs (AMD EPYC)."]}